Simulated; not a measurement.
{"formula": "Mn2Pd5Pt", "space_group": "Pbam", "property": "magnetic ground state among collinear orders", "method": {"name": "r²SCAN", "program": "dft", "known_error": "On metals of V to Ni other than oxides and halides in our tests, it told rightly whether a magnet has a net moment or is an antiferromagnet in 82 of 96, made strong magnets' net moments 14% too large on average, and gave moments to 13 of 22 that have no magnetic order. Its competing phases and elements may have used any of our builds. Put on one zero, their energies agreed within 0.13 meV per atom in nine of ten, but about one magnetic run in fifty ended in another state."}, "notes": ["The moments are spins alone, and a site's is that within a sphere whose radius is about 0.4 of its atom's shortest bond.", "A label such as Pd1 counts that element's sites, in the structure's order.", "The values with spin–orbit coupling rest on a further run, with no atom moved and the spins started along c. All the others leave it out.", "Moments that are too large can reverse the polarisation's sign, as they do in iron.", "In our tests r²SCAN made most magnetic metals' net moments too large, a few by over half. A weak moment can be several times too large, and even a large one may not be real."], "caution": "Some of these results are doubtful; see the notes after them.", "structure": {"cell": {"a": 5.518, "b": 11.03, "c": 3.906}, "sites": [["Mn", "4g", 0.249, 0.3757, 0], ["Pd", "2b", 0, 0, 0.5], ["Pd", "4g", 0.2501, 0.6251, 0], ["Pd", "4h", 0.0009, 0.2502, 0.5], ["Pt", "2d", 0, 0.5, 0.5]], "relaxed_in": "r²SCAN", "starting_structure": "a calculated one from the Alexandria database"}, "values": {"magnetic_order": "ferromagnetic", "kind_of_order_is_decided_in_this_method": true, "net_moment_μB_per_formula_unit": 9.81, "magnetisation_T": 0.96, "site_moments_μB": {"Mn": 4.16, "Pd1": 0.24, "Pd2": 0.25, "Pd3": 0.24, "Pt": 0.26}, "spin_polarisation_at_fermi_level_percent": -27, "with_spin_orbit": {"sizes_of_spin_moments_μB": {"Mn": 4.14, "Pd": 0.19, "Pt": 0.18}, "net_spin_moment_μB_per_formula_unit": 9.4}, "without_it_on_the_same_k_points": {"sizes_of_spin_moments_μB": {"Mn": 4.15, "Pd": 0.21, "Pt": 0.22}, "net_spin_moment_μB_per_formula_unit": 9.54}, "list_of_orders": [{"order": "parallel spins", "energy_meV_per_magnetic_atom": 0}, {"order": "spins opposed in all of the Mn–Mn pairs at 3.89 Å, none at 3.91 Å and half at 5.52 Å", "energy_meV_per_magnetic_atom": 9.3}, {"order": "spins opposed in half of the Mn–Mn pairs at 3.89 Å, 1/4 at 3.91 Å and half at 5.52 Å", "energy_meV_per_magnetic_atom": 12.7}, {"order": "spins opposed in half of the Mn–Mn pairs at 3.89 Å, 1/4 at 3.91 Å and 7/12 at 5.52 Å", "energy_meV_per_magnetic_atom": 15.4}]}, "ground_state": {"method": "r²SCAN", "program": "dft", "energy_above_hull_meV_per_atom": 2}, "notes_on_the_results": {"notes": ["By their coarse meshes of k-points, the list's energies can be several meV off.", "The polarisation is averaged over about 0.1 eV, and is negative since it favours the minority spin.", "This is the lowest state found from 14 collinear starts. The list's distances and energies, per Mn, are from rougher runs with fewer k-points, on the structure relaxed from parallel spins. With the two compared states relaxed and with the full k-points, the best other state lies 9.4 meV per Mn higher. The best other state turns over less often than the simplest orders do, as with two layers up and two down, or unevenly, as with one spin in four. Against parallel spins, the lowest of the simplest lies at +29 meV per Mn with the full k-points. The list leaves out further states, from +16.4 up."]}}